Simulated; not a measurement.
{"material": "amorphous SiO₂/largely crystalline HfO₂ with an oxide layer of 50% Ce and 50% Po", "family": "dipole layers between amorphous silica and largely crystalline hafnia", "design": {"dopant": "Ce", "codopant": "Po", "share": 50}, "added_cations_1e14_per_cm2": {"Ce": 3.63, "Po": 3.63}, "method": "Learned potentials made this structure. NEP89 quenched the two films, and PET-MAD relaxed them, and then, with every mass set to 25 u, melted the middle of the stack at 5000 K, held it at 3200 K for 4.5 ps, cooled it to 1400 K in 9 ps and then to 100 K, and relaxed it. r²SCAN at 500 eV (PAW, Γ point, dipole correction) then relaxed it for up to 12 steps, towards 0.12 eV/Å. Atoms tagged 0 stayed where the potentials put them, and those tagged 2 moved as one body. The undoped stacks' and crystalline oxides' values were calculated beforehand in the DFT code, with the same PAW files. A threshold shift is the vacuum step of a blank, which is the same stack with a layer of HfO₂, less this stack's.", "check_against_measurements": "This method missed its check: for six elements, differences between mean shifts were 0.32 V off, where 0.25 was allowed and predicting no change gives 0.44. That supports a large change's direction, and not its size. The other quantities are unchecked. No measured shift was compared for Ce. No measured shift was compared for Po.", "limits": "There is no silicon channel, gate metal or fixed charge, and the layer was put at the interface by hand. The potentials have no explicit long-range electrostatics. PET-MAD's energies favour large dipoles more than r²SCAN's do, so it probably exaggerates differences between layers. The slab's free faces can set its gap. The melt's height is fixed by an assumed volume for each oxide, which the added thickness mostly repeats.", "note": "This is one small glass. Its step scatters from glass to glass by 0.6 to 1.2 V, depending on the layer, so only the mean of many is a prediction. A state's shares are as the DFT code divides it among the atoms, and another division would give other shares.", "zero_of_the_shifts": "The blank only adds HfO₂ to HfO₂, which should shift nothing, yet its vacuum step lies 0.26 ± 0.05 V from that of the stack with no layer, for an unknown cause. So the zero of these shifts is unsure by about that much, and those from the blank were mostly more negative than the measured ones.", "threshold_shift_of_all_cells_V": {"mean": -0.741, "standard_error": 0.06, "cells": 122, "mean_from_the_stack_with_no_layer": -0.474}, "r2SCAN": {"vacuum_step_hafnia_less_silica_eV": -1.645, "slab_gap_eV": 0.935, "highest_filled_state_shares": {"O": 0.95, "Si": 0.04, "Hf": 0.0, "Po": 0.0, "Ce": 0.01}, "lowest_empty_state_shares": {"O": 0.03, "Si": 0.0, "Hf": 0.0, "Po": 0.0, "Ce": 0.96}, "threshold_shift_V": 0.06, "largest_force_left_eV_per_angstrom": 0.204, "dopants": {"Ce": {"effective_coordination_number": 5.02, "oxygen_bond_angstrom": 2.22, "share_of_its_oxygens_on_Si": 0.32, "share_of_its_oxygens_on_Hf": 0.68}, "Po": {"effective_coordination_number": 4.3, "oxygen_bond_angstrom": 2.144, "share_of_its_oxygens_on_Si": 0.39, "share_of_its_oxygens_on_Hf": 0.61}}, "Si_O_Si_bridges": 42, "oxygens_on_one_Si": 12, "O_O_bonds": 0}, "structure_from_the_learned_potentials": {"cell_angstrom": [10.5, 10.5, 30.0], "elements": "O O Si O O O O Si O O O Si O O O Si O Si Si O O O O O O O Si O Si Si O O O Si O O Si O Si O Si O O O O Si O O Si O Si O O O O Si O O Si O O Si Si O O Si Si O Si Si O O O Hf O Hf O Hf Hf Hf Hf Hf O O O O O Hf O O O O O O O Hf O Hf O Hf O Hf O O Hf O Hf O Hf O O O Hf O O O O Hf O O O O O Hf O Hf Hf O O O Hf O Hf O O O O Hf O Hf O O O O O O Po O O O O O Po O O Ce O Po Ce O O O O Ce O Po Ce O", "tags": "011101100111100111110100110110010101000001100110000011000111101100001101111222121222221211121211222122211122121111222122121211211211111122222121111111111111111111111111", "positions_angstrom": [[8.967, 6.445, 8.516], [2.194, 2.293, 13.292], [2.878, 3.1, 12.084], [5.252, 6.939, 9.916], [9.405, 0.626, 8.402], [6.011, 4.118, 14.036], [9.212, 4.86, 10.61], [9.169, 3.607, 6.647], [5.308, 5.463, 5.688], [5.548, 6.86, 18.731], [6.699, 0.415, 12.508], [6.766, 9.439, 13.186], [3.544, 7.522, 11.96], [7.286, 8.563, 8.28], [1.901, 3.538, 7.929], [2.371, 1.712, 14.823], [8.605, 0.808, 10.85], [2.178, 4.366, 9.326], [9.613, 0.041, 9.871], [2.917, 9.614, 10.106], [4.008, 9.13, 7.768], [3.23, 5.544, 9.791], [6.119, 5.39, 8.121], [0.86, 5.498, 9.189], [6.416, 2.223, 10.465], [7.839, 2.743, 12.587], [3.455, 10.267, 8.764], [5.488, 5.903, 12.287], [1.639, 9.643, 11.078], [6.698, 5.622, 6.569], [3.082, 10.198, 5.607], [0.581, 0.233, 10.522], [2.336, 0.606, 7.94], [7.378, 1.555, 11.587], [7.866, 4.524, 6.222], [6.955, 8.425, 16.903], [9.377, 0.523, 6.775], [7.292, 7.122, 6.213], [1.704, 3.716, 6.326], [3.676, 7.601, 5.473], [1.979, 0.696, 6.345], [2.043, 10.022, 12.605], [5.954, 8.496, 12.1], [3.804, 6.419, 7.653], [4.608, 0.813, 9.287], [4.806, 5.121, 13.516], [4.389, 3.576, 9.155], [8.884, 2.026, 6.323], [8.414, 7.812, 9.19], [9.402, 3.874, 8.232], [4.685, 5.792, 8.844], [0.396, 0.261, 6.198], [4.016, 2.208, 11.408], [10.354, 3.064, 17.005], [2.661, 4.949, 5.763], [9.754, 5.168, 9.137], [0.123, 4.007, 5.965], [10.218, 6.392, 12.394], [7.601, 4.013, 13.549], [8.201, 8.909, 13.691], [8.07, 7.202, 10.732], [7.172, 8.71, 6.646], [8.807, 6.057, 11.656], [2.102, 7.874, 14.682], [8.358, 9.813, 6.277], [4.127, 9.036, 6.152], [3.829, 6.07, 6.07], [2.122, 2.226, 5.769], [5.109, 7.25, 11.495], [4.86, 2.268, 9.985], [5.762, 9.239, 5.98], [9.456, 8.955, 9.6], [7.194, 4.359, 20.766], [8.601, 8.59, 15.682], [8.051, 0.114, 16.03], [3.716, 9.401, 22.992], [0.215, 5.519, 24.472], [1.963, 1.564, 24.096], [3.667, 8.28, 18.836], [7.212, 4.157, 23.002], [2.486, 6.553, 16.251], [1.965, 6.816, 24.1], [8.954, 5.567, 22.521], [7.216, 7.964, 24.527], [8.952, 0.316, 22.509], [0.214, 7.962, 24.523], [3.689, 9.643, 20.864], [0.214, 4.153, 22.998], [0.353, 6.894, 20.408], [3.629, 1.577, 19.981], [5.305, 4.036, 19.048], [5.467, 8.286, 22.712], [3.628, 6.921, 20.331], [1.963, 5.566, 22.517], [0.786, 5.632, 15.715], [0.199, 8.327, 18.881], [7.212, 2.712, 24.525], [7.214, 9.402, 22.992], [8.961, 3.04, 22.709], [9.014, 5.785, 20.404], [8.963, 8.286, 22.708], [0.213, 9.402, 22.994], [7.209, 0.27, 24.467], [7.056, 4.639, 17.208], [5.394, 5.571, 20.407], [0.212, 9.619, 20.785], [8.96, 1.566, 24.095], [5.462, 3.04, 22.711], [1.913, 0.417, 20.309], [5.466, 5.568, 22.519], [1.925, 4.153, 18.89], [8.141, 6.595, 15.54], [0.14, 3.086, 19.242], [1.895, 6.986, 18.226], [3.716, 0.267, 24.465], [1.966, 3.037, 22.706], [0.214, 2.71, 24.518], [8.917, 0.547, 20.406], [5.461, 0.317, 22.507], [3.715, 7.961, 24.523], [9.022, 4.36, 18.972], [1.964, 8.287, 22.708], [7.232, 6.838, 20.708], [5.466, 6.816, 24.105], [5.277, 9.748, 18.755], [7.21, 3.202, 18.918], [5.462, 1.562, 24.095], [8.946, 1.862, 18.801], [9.05, 9.7, 18.915], [0.206, 0.269, 24.465], [5.268, 0.532, 20.395], [1.891, 3.663, 10.841], [2.027, 5.66, 20.361], [3.434, 0.445, 14.956], [0.242, 4.409, 20.874], [0.216, 1.677, 20.698], [7.211, 5.52, 24.483], [8.963, 6.817, 24.104], [3.711, 2.709, 24.525], [3.714, 4.153, 22.999], [1.961, 0.314, 22.512], [1.999, 9.455, 18.863], [3.714, 5.519, 24.474], [3.678, 4.508, 20.972], [2.952, 2.847, 15.804], [3.984, 7.906, 16.852], [9.388, 5.012, 16.298], [4.342, 6.06, 14.746], [0.905, 1.112, 15.189], [3.785, 5.111, 17.082], [7.9, 5.4, 12.791], [7.202, 9.728, 20.888], [10.277, 1.024, 16.896], [1.047, 8.147, 10.991], [5.828, 9.552, 14.537], [1.68, 6.353, 11.704], [6.969, 1.669, 20.309], [3.577, 3.241, 17.883], [6.0, 0.11, 16.517], [8.998, 7.053, 18.751], [1.277, 1.438, 18.407], [8.651, 3.831, 14.784], [6.102, 1.852, 17.629], [5.91, 6.214, 16.57], [3.439, 4.478, 12.811], [3.43, 9.128, 13.834], [7.246, 8.326, 19.178], [10.252, 8.641, 16.795]]}, "structure_after_r2SCAN": {"cell_angstrom": [10.5, 10.5, 30.0], "elements": "O O Si O O O O Si O O O Si O O O Si O Si Si O O O O O O O Si O Si Si O O O Si O O Si O Si O Si O O O O Si O O Si O Si O O O O Si O O Si O O Si Si O O Si Si O Si Si O O O Hf O Hf O Hf Hf Hf Hf Hf O O O O O Hf O O O O O O O Hf O Hf O Hf O Hf O O Hf O Hf O Hf O O O Hf O O O O Hf O O O O O Hf O Hf Hf O O O Hf O Hf O O O O Hf O Hf O O O O O O Po O O O O O Po O O Ce O Po Ce O O O O Ce O Po Ce O", "tags": "011101100111100111110100110110010101000001100110000011000111101100001101111222121222221211121211222122211122121111222122121211211211111122222121111111111111111111111111", "positions_angstrom": [[8.967, 6.445, 8.516], [2.115, 2.131, 13.08], [2.813, 3.048, 11.952], [5.125, 7.1, 9.753], [9.405, 0.626, 8.402], [5.746, 3.916, 13.625], [9.295, 4.927, 10.658], [9.169, 3.607, 6.647], [5.308, 5.463, 5.688], [4.638, 7.042, 18.394], [6.434, 0.469, 12.247], [6.454, 9.511, 12.928], [3.472, 7.546, 12.018], [7.286, 8.563, 8.28], [1.901, 3.538, 7.929], [2.093, 1.581, 14.63], [8.56, 0.667, 10.83], [2.138, 4.396, 9.304], [9.623, -0.009, 9.844], [2.917, 9.595, 10.11], [4.008, 9.13, 7.768], [3.263, 5.467, 9.814], [6.119, 5.39, 8.121], [0.86, 5.498, 9.189], [6.48, 2.254, 10.226], [7.816, 2.672, 12.393], [3.455, 10.267, 8.764], [5.296, 5.769, 11.868], [1.625, 9.544, 11.052], [6.698, 5.622, 6.569], [3.082, 10.198, 5.607], [0.571, 0.16, 10.543], [2.336, 0.606, 7.94], [7.316, 1.514, 11.383], [7.866, 4.524, 6.222], [6.092, 8.528, 16.594], [9.377, 0.523, 6.775], [7.292, 7.122, 6.213], [1.704, 3.716, 6.326], [3.676, 7.601, 5.473], [1.979, 0.696, 6.345], [1.994, 9.845, 12.61], [5.876, 8.45, 11.866], [3.804, 6.419, 7.653], [4.608, 0.813, 9.287], [4.69, 5.071, 13.176], [4.468, 3.593, 8.982], [8.884, 2.026, 6.323], [8.414, 7.812, 9.19], [9.402, 3.874, 8.232], [4.685, 5.792, 8.844], [0.396, 0.261, 6.198], [4.103, 2.364, 11.317], [9.782, 3.191, 16.709], [2.661, 4.949, 5.763], [9.754, 5.168, 9.137], [0.123, 4.007, 5.965], [9.945, 6.574, 12.506], [7.362, 3.912, 13.294], [7.863, 9.053, 13.574], [7.97, 7.211, 10.683], [7.172, 8.71, 6.646], [8.671, 6.091, 11.629], [1.734, 7.194, 14.095], [8.358, 9.813, 6.277], [4.127, 9.036, 6.152], [3.829, 6.07, 6.07], [2.122, 2.226, 5.769], [4.952, 7.259, 11.328], [4.894, 2.321, 9.843], [5.762, 9.239, 5.98], [9.507, 8.905, 9.571], [6.359, 4.458, 20.403], [7.878, 8.681, 15.533], [7.304, 0.216, 15.841], [2.865, 9.513, 22.627], [-0.637, 5.631, 24.107], [1.112, 1.676, 23.73], [2.851, 8.43, 18.537], [6.36, 4.269, 22.637], [1.595, 6.568, 16.112], [1.113, 6.928, 23.735], [8.103, 5.679, 22.155], [6.365, 8.076, 24.162], [8.101, 0.428, 22.144], [-0.637, 8.074, 24.158], [2.869, 9.762, 20.475], [-0.638, 4.265, 22.632], [-0.536, 7.017, 20.126], [2.817, 1.713, 19.648], [4.543, 4.298, 18.601], [4.616, 8.398, 22.346], [2.802, 7.071, 20.048], [1.112, 5.678, 22.152], [-0.068, 5.748, 15.532], [-0.638, 8.452, 18.629], [6.36, 2.824, 24.16], [6.362, 9.514, 22.627], [8.109, 3.152, 22.343], [8.171, 5.897, 20.063], [8.112, 8.398, 22.343], [-0.638, 9.514, 22.628], [6.357, 0.382, 24.101], [6.372, 4.523, 16.805], [4.534, 5.738, 20.065], [-0.62, 9.734, 20.422], [8.108, 1.678, 23.729], [4.611, 3.152, 22.346], [1.107, 0.523, 19.971], [4.614, 5.68, 22.153], [1.092, 4.303, 18.542], [7.408, 6.676, 15.399], [-0.645, 3.193, 18.918], [1.079, 7.055, 18.068], [2.864, 0.379, 24.1], [1.114, 3.149, 22.34], [-0.637, 2.822, 24.152], [8.089, 0.67, 20.038], [4.61, 0.429, 22.142], [2.863, 8.073, 24.157], [8.229, 4.456, 18.642], [1.113, 8.399, 22.343], [6.371, 6.937, 20.349], [4.614, 6.928, 23.74], [4.449, 9.873, 18.393], [6.416, 3.302, 18.607], [4.611, 1.674, 23.73], [8.155, 1.971, 18.416], [8.204, 9.797, 18.573], [-0.645, 0.381, 24.1], [4.464, 0.657, 20.029], [1.812, 3.576, 10.743], [1.179, 5.8, 20.011], [3.132, 0.336, 14.929], [-0.592, 4.526, 20.521], [-0.603, 1.777, 20.353], [6.36, 5.632, 24.117], [8.111, 6.929, 23.739], [2.86, 2.821, 24.159], [2.863, 4.265, 22.634], [1.11, 0.426, 22.147], [1.159, 9.563, 18.534], [2.863, 5.631, 24.109], [2.845, 4.618, 20.572], [2.57, 2.763, 15.619], [2.986, 8.107, 16.446], [8.623, 5.056, 16.158], [4.47, 6.177, 14.335], [0.57, 1.085, 14.965], [2.962, 5.211, 16.622], [7.68, 5.347, 12.637], [6.343, 9.852, 20.524], [9.717, 1.174, 16.496], [1.059, 8.031, 10.937], [5.36, 9.562, 14.153], [1.436, 6.323, 11.939], [6.18, 1.775, 19.991], [2.837, 3.359, 17.643], [5.245, 0.26, 16.184], [8.155, 7.148, 18.386], [0.542, 1.525, 18.089], [8.224, 3.752, 14.646], [5.126, 1.96, 17.462], [5.252, 6.225, 16.337], [3.216, 4.447, 12.771], [3.163, 8.77, 13.898], [6.396, 8.455, 18.85], [9.593, 8.766, 16.517]]}, "run_times": ["melt and quench of 2 cells with the learned potential PET-MAD, 64 runs (168 atoms): 2,161 to 6,933 s each on 4 vCPUs (AMD EPYC, Intel Xeon).", "r²SCAN relaxation, 127 runs (168 atoms): 713 to 6,654 s each on 16 vCPUs (AMD EPYC, Intel Xeon).", "HSE06 single point, 4 runs (168 atoms): 959 to 1,657 s each on 16 vCPUs (AMD EPYC, Intel Xeon).", "r²SCAN relaxation, with no result as it passed its time limit: 21,604 s on 16 vCPUs (Intel Xeon)."]}